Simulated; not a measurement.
{"formula": "Sc6Co2Ni", "space_group": "Immm", "property": "magnetic ground state among collinear orders", "method": {"name": "r²SCAN", "program": "dft", "known_error": "On metals of V to Ni other than oxides and halides in our tests, it told rightly whether a magnet has a net moment or is an antiferromagnet in 82 of 96, made strong magnets' net moments 14% too large on average, and gave moments to 13 of 22 that have no magnetic order. Its competing phases and elements may have used any of our builds. Put on one zero, their energies agreed within 0.13 meV per atom in nine of ten, but about one magnetic run in fifty ended in another state."}, "notes": ["The moments are spins alone, and a site's is that within a sphere whose radius is about 0.4 of its atom's shortest bond.", "A label such as Sc1 counts that element's sites, in the structure's order.", "r²SCAN puts the magnetic metals Cr, Fe and Co too low in energy beside many of their compounds, so one that has been made can seem unstable, most of all where that element is among its competing phases.", "Plain r²SCAN's moments in the antiferromagnetic metals that we tested were about right where the measured ones are large, but 1 to 2 μB too high where those are about 2 μB or less. Plain r²SCAN also gives moments, small or large, to many metals that have no magnetic order."], "caution": "Some of these results are doubtful; see the notes after them.", "structure": {"cell": {"a": 8.61, "b": 8.758, "c": 8.872}, "sites": [["Sc", "8l", 0, 0.1946, 0.1717], ["Sc", "8m", 0.3105, 0, 0.2537], ["Sc", "8n", 0.3224, 0.2654, 0], ["Co", "4e", 0.16, 0, 0], ["Co", "4i", 0, 0, 0.38], ["Ni", "2b", 0, 0.5, 0.5], ["Ni", "2d", 0.5, 0, 0.5]], "relaxed_in": "r²SCAN", "starting_structure": "a calculated one from the Alexandria database"}, "values": {"magnetic_order": "antiferromagnetic", "kind_of_order_is_decided_in_this_method": true, "net_moment_μB_per_formula_unit": 0.0, "site_moments_μB": {"Sc1": [0.11, -0.11], "Sc2": [0.14, -0.14], "Co1": [0.46, -0.46], "Co2": [0.76, -0.76], "Ni1": [0.06, -0.06], "Ni2": [0.09, -0.09]}, "list_of_orders": [{"order": "the ground state's order (spins opposed in none of the Co1–Co1 pairs at 2.81 Å, none of the Co1–Co2 pairs at 3.66 Å, all at 5.35 Å and none of the Co1–Co1 pairs at 5.76 Å)", "energy_meV_per_magnetic_atom": -4.6}, {"order": "spins opposed in none of the Co1–Co1 pairs at 2.81 Å, none of the Co1–Co2 pairs at 3.66 Å, all of the Co2–Ni1 pairs at 4.51 Å, all of the Co1–Co2 pairs at 5.35 Å and none of the Co1–Co1 pairs at 5.76 Å (0.4 μB on Co and 0.2 μB on Ni)", "energy_meV_per_magnetic_atom": -3.6}, {"order": "spins opposed in all of the Co1–Co1 pairs at 2.81 Å, half of the Co1–Co2 pairs at 3.66 Å, half at 5.35 Å and all of the Co1–Co1 pairs at 5.76 Å (0.4 μB on Co)", "energy_meV_per_magnetic_atom": -2.5}, {"order": "parallel spins (0.2 to 0.4 μB on Co)", "energy_meV_per_magnetic_atom": 0}]}, "ground_state": {"method": "r²SCAN", "program": "dft", "energy_above_hull_meV_per_atom": 59}, "notes_on_the_results": {"notes": ["By their coarse meshes of k-points, the list's energies can be several meV off.", "Spins are parallel out to 3.64 Å, and opposed in all of the Co1–Co2 pairs at 5.37 Å and in none at 5.67 Å. The spins form alternating (010) layers, 4.4 Å apart. DFT often gives a metal weak moments that the real one lacks, so this one's may not be real.", "This is the lowest state found from 19 collinear starts. The list's distances and energies, per Co, are from rougher runs with fewer k-points, on the structure relaxed from parallel spins. With the two compared states relaxed and with the full k-points, this state lies 8.1 meV per Co below parallel spins. The list leaves out further states, from −2.1 up."]}}